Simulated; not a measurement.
{"formula": "Gd4C2Cl3", "space_group": "Pnma", "property": "band gap", "method": {"name": "HSE06, without phonons or spin–orbit coupling", "program": "dft", "known_error": "In our tests HSE06 left no gap in two magnets that are measured to have one of about 1 eV or more."}, "notes": ["The calculation keeps the crystal's symmetry, so it could miss a gap that needs orbitals or charges to order, or atoms to pair.", "The remaining notes are on the crystal's structure and ground state.", "Without a U, r²SCAN can turn an insulating oxide or halide with moments into a metal.", "r²SCAN can choose the wrong magnetic order in a metal."], "caution": "The crystal's structure or ground state is in some doubt; see the notes after the results.", "structure": {"cell": {"a": 10.66, "b": 3.691, "c": 19.867}, "sites": [["Gd", "4c", 0.1014, 0.25, 0.1672], ["Gd", "4c", 0.1246, 0.25, 0.3357], ["Gd", "4c", 0.1369, 0.25, 0.7562], ["Gd", "4c", 0.1393, 0.25, 0.9275], ["C", "4c", 0.3644, 0.25, 0.3488], ["C", "4c", 0.3874, 0.25, 0.7494], ["Cl", "4c", 0.3616, 0.25, 0.1452], ["Cl", "4c", 0.3782, 0.25, 0.5471], ["Cl", "4c", 0.3881, 0.25, 0.9452]], "relaxed_in": "r²SCAN", "starting_structure": "a calculated one from the Materials Project"}, "values": {"band_gap_eV": 0.0}, "ground_state": {"method": "r²SCAN", "program": "dft", "energy_above_hull_meV_per_atom": 0, "band_gap_eV": 0.0, "magnetic_order": "antiferromagnetic", "kind_of_order_is_decided_in_this_method": false}, "notes_on_the_results": {"notes": ["The remaining notes are on the crystal's structure and ground state.", "The magnetic order is undecided, since the lowest states are too close to rank with confidence."]}, "run_times": {"this_property": ["HSE06 single point with band energies, 2 runs (36 atoms, 10 k-points, bands at 13 k-points, spin-polarised): 5.9 to 10 min each on 32 vCPUs (Intel Xeon).", "PBEsol+U single point, 2 runs (36 atoms, 6 k-points, spin-polarised): 50 to 66 s each on 4 vCPUs (Intel Xeon).", "PBEsol+U search for the lowest filling of the orbitals (36 atoms, 6 k-points, spin-polarised, light settings): 3.5 min on 4 vCPUs (Intel Xeon).", "Together these used 9.1 vCPU-hours."]}}